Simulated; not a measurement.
{"title": "Selective deposition: binding and first reactions of Mo(PhEt)₂ [bis(ethylbenzene)molybdenum] on α-cristobalite SiO₂(101) with 4.9 Si–H per nm²", "notation": "A star marks what is bound to the surface. ·H marks a molecule or ligand that has taken up a hydrogen. PhEt is ethylbenzene.", "series": [{"series": "Selective deposition: Mo(PhEt)₂ [bis(ethylbenzene)molybdenum] on each surface", "what_changes": "the surface"}, {"series": "Selective deposition: each precursor on α-cristobalite SiO₂(101) with 4.9 Si–H per nm²", "what_changes": "the precursor"}], "method": {"slab": "The slab was cut from the bulk crystal, with two sheets of tetrahedra. Its lowest layers are held at the bulk's places, and their cut bonds are capped with H. Its top was annealed with the learned potential PET-MAD-S 1.6, and r²SCAN+rVV10 then chose among several forms. For this record DFT relaxed all but the 40 held atoms of the slab's 104 (Si₃₂H₁₆O₅₆), in a periodic cell of 12.86 by 12.86 Å at 99° (1.63 nm²) that is 30 Å high.", "dft": "Plane-wave PAW DFT, with a cutoff of 540 eV (around which the plane waves fade out), the Γ point alone, Gaussian smearing of 0.01 eV and a dipole correction. Each gas is one molecule in a box, at the same cutoff. Structures were converged on r²SCAN+rVV10's own forces, to 0.03 eV/Å unless a doubt says otherwise, by our optimiser, in which a learned potential only chooses the next point. Each energy is then a single point with a search for lower electronic states, magnetic ones included. The values in HSE06-D3(BJ), optB88-vdW, rev-vdW-DF2 and ωB97M-V are such single points on r²SCAN+rVV10's structures, and not those methods' own minima or saddles. ωB97M-V was run only where r²SCAN+rVV10 gives the slab a gap of over 1.2 eV in all the states concerned.", "search_for_poses": "Poses of the whole molecule were proposed by the learned potential PET-MAD-S 1.6.0 and another learned potential, from 240 starts and by brief heating. DFT relaxed 7 of the lowest. The bound state is the lowest that stayed whole, of those and of the reactions' own starts, and a lower one may exist.", "search_for_reactions": "The sorts of reaction were chosen by rule, from the molecule's groups and the face's sites. Each was searched with the potential PET-MAD (PET-MAD-S 1.6, learned from r²SCAN without spin), with D3(BJ) added, from many docked starts at a few sites of each kind and from the lowest poses, by climbing from half-made bonds and by driving them. A second search with a learned potential proposed further paths. DFT followed the likeliest paths of the likeliest sorts, going by their tops and by how firmly their products are held. A product is its own path's, where one was joined, and a lower one may lie at another site. A saddle has a negative curvature in DFT, and was followed down on both sides. No barrier was searched for between the gas, the bound state and a path's own start. A lower path, or another reaction altogether, may exist.", "warnings": "The optimiser's points go through the program's interface for dynamics, which can warn of a trajectory's energy whenever the search jumps to an unrelated structure. A real change of electronic state at a given structure shows against its single point, and is then listed as a doubt.", "states": "All of these are r²SCAN+rVV10's, unless a key names another method. An atom's number is its place in the cell, and a bonded neighbour is any atom within about 1.3 times the sum of the covalent radii, which at a saddle can be a mere contact. Energies count from the surface before the step, with any arriving gas far away. An imaginary wavenumber is from DFT's curvature along a direction that the optimiser's model gave, so its size is a lower limit. A slab's gap and edges are those of the whole thin slab at its k-points, surface states and underside included, so they aren't the material's own. Where a molecule has no bound empty level, its LUMO is a state of its box. The dipole is the whole cell's, and is positive where its positive end is on top. Positions are those of the molecule and the atoms that hold it, with the vacuum along +z."}, "known_errors": ["This method's transition states missed our check against measurements: r²SCAN+rVV10 put 18 of 19, mostly of small molecules on silicon and metals, lower against the gas than experiments do, and was off by 0.38 eV on average (76% of their mean size, or 3.7 decades in a rate at 250 °C), and rev-vdW-DF2 by 0.30 eV (59%). A second check judged r²SCAN+rVV10's mean errors by pass marks that we fixed beforehand. Its measurements are mostly of small molecules, and its desorptions mostly of weakly bound ones, near 200 K. The 55 free-energy barriers to desorption from metals were 22% off, mostly too high, which passes, but is no better than guessing one value for all (rev-vdW-DF2 was 30% off, mostly too low, and misses). Without Au and Ag r²SCAN+rVV10's error is 32%, which would miss. The 31 on bare oxides and graphite were 18% off, which passes (rev-vdW-DF2 was 29% off, and misses). The 20 prefactors of desorption were 1.5 decades off, mostly too high, which only just passes, but is no better than guessing one value for all. The 16 free-energy barriers to a first reaction on metals were 26% off, mostly too low, which misses (rev-vdW-DF2 was 26% off, mostly too low, and misses). The 14 free-energy barriers to a layer's decomposition on metals were 51% off, mostly too high, which misses, and is no better than guessing one value for all (rev-vdW-DF2 was 50% off, and misses). The worst was four times too high, in a perfect layer that left its fragments no free site, and 3 more layers gave no value. The 10 chances that a precursor reacts at a collision were 4.2 decades off, too high in 8, which misses, and is no better than guessing one value for all (rev-vdW-DF2 was 4.0 decades off, too high in 8, and misses). About half of those references are our estimates from the dose that saturates a face, whereas the calculation is for its best site. The 12 chances that H₂ or CH₄ reacts at a collision with a metal were 1.6 decades off, too high in 12, which passes (rev-vdW-DF2 was 1.0 decades off, too high in 10, and passes). The 43 full layers' densities were 27% off, which misses. On metals the outcome was right for 42 of 43 molecules that react on heating, and 18 of 27 that leave whole, which misses. Another 5 of its slowest cases hadn't ended. No rate was checked for a precursor of Mo, Ru or Hf, on a native oxide, or for any precursor on a layer.", "In r²SCAN+rVV10, 39 bound states moved by 0.02 eV on average (1% of the binding), and by 0.2 eV at most. The tops of 34 fastest reactions moved by 0.11 eV (11% of the barrier): four were lower by 0.1 to 0.5 eV, and three were higher, the worst by 0.8 and 1.2 eV. Once a slower reaction's top fell by 0.5 eV, which made it the fastest. Both searches share their potentials and their rules for sites, so they can miss the same path.", "Outside the rates, energies are electronic ones, extrapolated to no smearing, with no zero-point, thermal or entropy terms and no spin–orbit coupling. They hold for this slab and coverage, and the slab's size wasn't varied for this case.", "The face is one ideal slab, without steps, defects or impurities other than any that its description names, and it carries one such molecule in each cell.", "These are calculated steps on ideal slabs, and no forecast of whether or where a film grows, even where the methods agree. A rule that we built on such steps called 22 of 50 published cases of selective deposition rightly (44%), where always saying “no selectivity” gets 25."], "binding": {"value": {"quantity": "adsorption energy, which is negative where it binds. With its sign turned it's the barrier to desorption, if none lies in the way of adsorption", "eV": {"r²SCAN+rVV10": -0.58, "HSE06-D3(BJ)": -0.76, "optB88-vdW": -0.82, "rev-vdW-DF2": -0.54, "ωB97M-V": -0.71}, "agreement": "The slab's 5 methods with dispersion agree on the sign, and span 0.28 eV, or 48% of r²SCAN+rVV10's value."}, "relaxed_poses_above_the_lowest_in_r²SCAN+rVV10_eV": "0.00, 0.02, 0.03, 0.03, 0.04, 0.04, 0.04. These are the relaxations' own energies, before any search for a lower magnetic state.", "held_by": "no bond or hydrogen bond, going by distances", "shortest_distances_Å": {"its H to the face's Si": 3.15}, "states": {"the surface alone": {"bonded_neighbours_Å": {"Si63": "O87 1.61, O67 1.61, O47 1.62, O70 1.62", "Si74": "H98 1.47, O69 1.62, O67 1.62, O50 1.62"}, "bader_charges_e": {"Si63": 3.36, "Si74": 3.24}, "gap_eV": {"r²SCAN+rVV10": 7.39, "HSE06-D3(BJ)": 8.55}, "band_edges_from_the_vacuum_eV": {"r²SCAN+rVV10": {"highest_filled": -8.14, "lowest_empty": -0.74}, "HSE06-D3(BJ)": {"highest_filled": -8.93, "lowest_empty": -0.38}}, "dipole_e_Å": 0.07}, "the free molecule": {"bonded_neighbours_Å": {"Mo105": "12 C at 2.27 to 2.28", "H120": "C110 1.08", "H137": "C127 1.09"}, "bader_charges_e": {"Mo105": 1.01, "H120": 0.03, "H137": 0.02}, "homo_lumo_gap_eV": {"r²SCAN+rVV10": 1.87, "HSE06-D3(BJ)": 2.75}}, "the bound molecule": {"bonded_neighbours_Å": {"Si63": "O87 1.61, O67 1.61, O47 1.61, O70 1.62", "Si74": "H98 1.47, O69 1.62, O67 1.62, O50 1.62", "Mo105": "12 C at 2.27 to 2.29", "H120": "C110 1.08", "H137": "C127 1.09"}, "bader_charges_e": {"Si63": 3.36, "Si74": 3.23, "Mo105": 1.01, "H120": 0.03, "H137": 0.02, "sum over the atoms from the gas": 0.01}, "gap_eV": {"r²SCAN+rVV10": 1.87, "HSE06-D3(BJ)": 2.74}, "dipole_e_Å": 0.15}}, "vibrations": {"method": "r²SCAN+rVV10, harmonic, with imaginary wavenumbers written as negative", "moving_atoms": "C16H20Mo", "zero_point_energy_less_the_reactants_eV": 0.02, "wavenumbers_per_cm": [3166, 3164, 3158, 3156, 3151, 3146, 3138, 3138, 3136, 3130, 3097, 3094, 3093, 3093, 3052, 3046, 3017, 3016, 3011, 3005, 1544, 1525, 1502, 1497, 1493, 1487, 1486, 1479, 1472, 1470, 1464, 1461, 1429, 1425, 1419, 1403, 1392, 1390, 1337, 1332, 1327, 1325, 1263, 1257, 1215, 1210, 1158, 1155, 1146, 1137, 1092, 1084, 1073, 1067, 1025, 1022, 1018, 1013, 1001, 997, 968, 967, 920, 917, 910, 893, 872, 845, 839, 827, 816, 802, 790, 787, 771, 759, 670, 665, 645, 611, 588, 568, 502, 463, 458, 446, 433, 391, 371, 360, 347, 342, 331, 321, 246, 236, 231, 222, 170, 135, 123, 100, 94, 71, 58, 52, 44, 35, 27, 18, 14]}, "positions_Å": "O47 -2.29 10.64 10.32; O50 1.87 11.62 11.25; Si63 -1.69 10.80 11.82; O67 -0.23 10.13 11.91; O69 2.18 9.20 12.25; O70 -1.54 12.36 12.23; Si74 1.28 10.55 12.32; O87 -2.70 10.05 12.83; H98 1.34 11.12 13.67; Mo105 0.86 10.32 16.98; C106 -2.01 6.59 16.26; C107 -0.65 7.24 16.56; C108 -0.75 8.73 16.68; C109 -0.72 9.55 15.52; C110 -0.87 10.95 15.63; C111 -1.06 11.55 16.90; C112 -1.11 10.75 18.06; C113 -0.96 9.34 17.94; H114 -1.93 5.50 16.22; H115 -2.74 6.85 17.03; H116 -2.40 6.94 15.31; H117 0.06 6.99 15.77; H118 -0.25 6.83 17.49; H119 -0.57 9.09 14.55; H120 -0.83 11.58 14.74; H121 -1.15 12.63 16.98; H122 -1.24 11.20 19.03; H123 -0.98 8.72 18.84; C124 4.49 7.25 16.77; C125 3.02 7.64 16.58; C126 2.78 9.08 16.91; C127 2.84 10.07 15.89; C128 2.68 11.44 16.19; C129 2.45 11.85 17.53; C130 2.40 10.87 18.56; C131 2.56 9.50 18.25; H132 4.79 7.37 17.81; H133 4.66 6.21 16.48; H134 5.14 7.88 16.17; H135 2.39 7.01 17.21; H136 2.71 7.45 15.54; H137 3.01 9.76 14.86; H138 2.71 12.18 15.40; H139 2.31 12.90 17.77; H140 2.22 11.18 19.59; H141 2.51 8.76 19.03"}, "reactions": [{"sort": "loss of its PhEt to the gas", "equation": "Mo(PhEt)₂ → Mo(PhEt)* + PhEt", "outcome": "DFT joined no sound path from the reactants to the product. Nor did it find a saddle near the proposed top.", "doubts": ["Some of these results are doubtful; see the notes after them."], "values": [{"quantity": "barrier, from the bound molecule to the constrained top", "eV": {"r²SCAN+rVV10": 2.53, "HSE06-D3(BJ)": 2.54, "optB88-vdW": 2.49, "rev-vdW-DF2": 2.6, "ωB97M-V": 2.42}, "agreement": "The slab's 5 methods with dispersion span 0.18 eV, or 7% of r²SCAN+rVV10's value."}, {"quantity": "energy of the constrained top, from the reactants apart", "eV": {"r²SCAN+rVV10": 1.94, "HSE06-D3(BJ)": 1.78, "optB88-vdW": 1.67, "rev-vdW-DF2": 2.06, "ωB97M-V": 1.71}, "agreement": "The slab's 5 methods with dispersion agree on the sign, and span 0.39 eV, or 20% of r²SCAN+rVV10's value."}, {"quantity": "reaction energy with the by-product in the gas, from the reactants apart", "eV": {"r²SCAN+rVV10": 1.67, "HSE06-D3(BJ)": 1.57, "optB88-vdW": 1.5, "rev-vdW-DF2": 1.71, "ωB97M-V": 1.65}, "agreement": "The slab's 5 methods with dispersion agree on the sign, and span 0.21 eV, or 13% of r²SCAN+rVV10's value."}], "states": [{"state": "the constrained top", "lengths_Å": {"Mo105–O87": 2.29, "Mo105–C108": 4.94, "Mo105–C109": 4.6, "Mo105–C110": 3.63, "Mo105–C111": 2.85, "Mo105–C112": 3.36, "Mo105–C113": 4.39}, "bonded_neighbours_Å": {"O87": "Si63 1.64, Si83 1.65, Mo105 2.29", "Mo105": "C129 2.17, C130 2.19, C128 2.20, C131 2.21, C127 2.21, C126 2.23, O87 2.29", "C108": "C109 1.40, C113 1.40, C107 1.50", "C109": "H119 1.09, C110 1.39, C108 1.40", "C110": "H120 1.08, C109 1.39, C111 1.39", "C111": "H121 1.09, C110 1.39, C112 1.39", "C112": "H122 1.08, C113 1.38, C111 1.39", "C113": "H123 1.09, C112 1.38, C108 1.40"}, "bader_charges_e": {"O87": -1.7, "Mo105": 0.93, "C108": -0.01, "C109": -0.02, "C110": -0.01, "C111": -0.07, "C112": -0.01, "C113": -0.02}, "gap_eV": {"r²SCAN+rVV10": 1.53, "HSE06-D3(BJ)": 2.41}, "dipole_e_Å": -0.2}, {"state": "the surface after the step", "is": "a minimum", "lengths_Å": {"Mo105–O87": 2.48}, "bonded_neighbours_Å": {"O87": "Si63 1.61, Si83 1.66, Mo105 2.48", "Mo105": "H103 1.85, C109 2.17, C113 2.18, C112 2.20, C108 2.20, C110 2.23, C111 2.24, Si83 2.45, O87 2.48"}, "bader_charges_e": {"O87": -1.67, "Mo105": 0.95}, "gap_eV": {"r²SCAN+rVV10": 2.41, "HSE06-D3(BJ)": 3.25}, "band_edges_from_the_vacuum_eV": {"r²SCAN+rVV10": {"highest_filled": -4.1, "lowest_empty": -1.69}, "HSE06-D3(BJ)": {"highest_filled": -4.53, "lowest_empty": -1.28}}, "dipole_e_Å": -0.17, "other_bonds_since_the_reactants": "Si83–Mo105 and H103–Mo105 formed"}], "positions_Å": {"the constrained top": "Si63 11.21 10.79 11.82; Si83 8.90 9.04 12.85; O87 10.25 9.97 12.87; Mo105 10.54 11.20 14.78; C106 13.71 5.70 18.61; C107 12.96 7.02 18.84; C108 12.78 7.79 17.57; C109 13.64 8.84 17.24; C110 13.51 9.53 16.04; C111 12.50 9.16 15.15; C112 11.66 8.10 15.44; C113 11.79 7.43 16.65; H114 13.83 5.15 19.54; H115 13.17 5.07 17.90; H116 14.70 5.89 18.19; H117 13.50 7.63 19.57; H118 11.97 6.80 19.27; H119 14.42 9.13 17.94; H120 14.16 10.36 15.81; H121 12.41 9.68 14.19; H122 10.89 7.80 14.74; H123 11.12 6.62 16.89; C124 11.75 13.21 18.86; C125 12.09 12.57 17.52; C126 10.87 12.11 16.78; C127 10.13 13.01 15.97; C128 8.94 12.61 15.29; C129 8.48 11.27 15.42; C130 9.18 10.36 16.27; C131 10.36 10.79 16.94; H132 12.64 13.54 19.39; H133 11.09 14.07 18.73; H134 11.22 12.50 19.50; H135 12.76 11.72 17.67; H136 12.64 13.30 16.90; H137 10.53 14.01 15.82; H138 8.39 13.32 14.68; H139 7.59 10.95 14.89; H140 8.85 9.33 16.37; H141 10.95 10.07 17.49", "the surface after the step": "Si63 11.15 10.84 11.80; Si83 8.88 8.95 12.77; O87 10.11 10.07 12.76; Mo105 10.46 8.39 14.55; C106 8.85 11.66 15.87; C107 8.94 10.42 16.75; C108 10.06 9.46 16.43; C109 11.29 9.90 15.86; C110 12.34 8.96 15.60; C111 12.13 7.58 15.81; C112 10.87 7.10 16.29; C113 9.86 8.06 16.62; H114 7.98 12.26 16.14; H115 9.73 12.30 15.97; H116 8.75 11.39 14.81; H117 8.00 9.87 16.70; H118 9.04 10.74 17.80; H119 11.44 10.95 15.63; H120 13.28 9.30 15.17; H121 12.91 6.88 15.55; H122 10.70 6.05 16.44; H123 8.89 7.70 16.94"}, "notes_on_the_results": {"doubts": ["Its top is no saddle, but a structure on the way that stands in for one, so it's rough."]}}, {"sort": "addition of the face's Si–H to its PhEt ligand and its Mo", "equation": "Si–H* + Mo(PhEt)₂ → Si–Mo(PhEt)(PhEt·H)*", "reacting_bonds": {"where_the_path's_search_began": "at a SiH bonded to three O, with that group's own hydrogen", "bonds_to_form": ["H100–C127", "Mo105–Si76"], "bonds_to_break": ["Si76–H100"], "bonds_free_to_break_or_stay": ["Mo105–C127"]}, "outcome": "Two saddles were found on the path.", "doubts": ["Some of these results are doubtful; see the notes after them."], "clusters": "A value “on a cluster” is the slab's in HSE06-D3(BJ), plus the named method's less HSE06-D3(BJ)'s on C16H24MoO3Si, which is cut from each structure around the reacting atoms, with H on its 3 cut bonds. A gas is its own cluster. Those runs are the DFT code's, all-electron and scalar-relativistic, with the functionals in x2c-TZVPPall with added diffuse functions, and with no counterpoise correction. Whatever the cluster leaves out, such as most of a molecule's binding by dispersion, stays the hybrid's. As a test of the cut, the change from r²SCAN+rVV10 to HSE06-D3(BJ) in the reaction energy differs by 0.19 eV between cluster and slab, or 23% of that value.", "values": [{"quantity": "barrier, from the bound molecule to the highest saddle", "eV": {"r²SCAN+rVV10": 1.78, "HSE06-D3(BJ)": 1.92, "optB88-vdW": 1.7, "rev-vdW-DF2": 1.71}, "agreement": "The slab's 4 methods with dispersion span 0.22 eV, or 12% of r²SCAN+rVV10's value."}, {"quantity": "energy of the highest saddle, from the reactants apart", "eV": {"r²SCAN+rVV10": 1.2, "HSE06-D3(BJ)": 1.16, "optB88-vdW": 0.88, "rev-vdW-DF2": 1.18}, "agreement": "The slab's 4 methods with dispersion agree on the sign, and span 0.32 eV, or 27% of r²SCAN+rVV10's value."}, {"quantity": "reaction energy with all the products on the surface, from the reactants apart", "eV": {"r²SCAN+rVV10": 0.8, "HSE06-D3(BJ)": 0.64, "optB88-vdW": 0.57, "rev-vdW-DF2": 0.86, "ωB97M-V on a cluster": 0.71}, "agreement": "The slab's 4 methods with dispersion agree on the sign, and span 0.29 eV, or 36% of r²SCAN+rVV10's value."}], "notes": ["ωB97M-V on a cluster gave no energy for saddle 1. A closed shell or a doublet on the cluster can't stand for the slab's spin."], "states": [{"state": "saddle 1", "is": "a saddle", "energy_eV": 1.2, "lengths_Å": {"H100–C127": 3.64, "Mo105–Si76": 4.16, "Si76–H100": 1.47, "Mo105–C127": 2.38}, "angles_deg": {"Si76–H100–C127": 158, "Mo105–C127–H100": 52, "H100–Si76–Mo105": 24, "C127–Mo105–Si76": 97}, "imaginary_wavenumber_per_cm": 121, "bonded_neighbours_Å": {"Si76": "H100 1.47, O70 1.62, O65 1.62, O52 1.63", "H100": "Si76 1.47", "Mo105": "10 C at 2.16 to 2.38", "C127": "H137 1.08, C128 1.42, C126 1.46, Mo105 2.38"}, "bader_charges_e": {"Si76": 3.22, "H100": -0.71, "Mo105": 1.15, "C127": -0.18, "sum over the atoms from the gas": 0.03}, "gap_eV": {"r²SCAN+rVV10": 1.18, "HSE06-D3(BJ)": 1.82}, "dipole_e_Å": 0.14, "other_bonds_since_the_reactants": "Mo105–C126 and Mo105–C131 parted"}, {"state": "the path's end", "is": "a minimum", "energy_eV": 0.8, "lengths_Å": {"H100–C127": 1.18, "Mo105–Si76": 2.64, "Si76–H100": 3.19, "Mo105–C127": 2.44}, "bonded_neighbours_Å": {"Si76": "O70 1.67, O65 1.67, O52 1.68, Mo105 2.64", "H100": "C127 1.18, Mo105 1.95", "Mo105": "H100 1.95, 10 C at 2.20 to 2.44, Si76 2.64", "C127": "H137 1.09, H100 1.18, C128 1.51, C126 1.51, Mo105 2.44"}, "bader_charges_e": {"Si76": 2.22, "H100": -0.04, "Mo105": 1.12, "C127": -0.06, "sum over the atoms from the gas": 0.4}, "gap_eV": {"r²SCAN+rVV10": 2.2, "HSE06-D3(BJ)": 2.99}, "dipole_e_Å": 0.71, "other_bonds_since_the_reactants": "H100–Mo105 formed, and Mo105–C126 and Mo105–C131 parted"}], "notes_on_the_results": {"doubts": ["Its path passes through a reacted state 0.4 eV below its product in r²SCAN+rVV10, in which the new bonds aren't yet those of the equation. The reaction may stop there, and that earlier step has no rate of its own here.", "Another proposed path, which might be lower, came to nothing in DFT. The path has a hump, at which no saddle was found.", "At saddle 1 none of the step's own bonds is clearly forming or breaking: each is either well beyond a bond's length or little changed by the unstable mode, in which Mo105 moves most. So it's either a very loose saddle or that of another motion on the way, such as a group's turning. Values that rest on it are this path's, and a better path may lie lower."]}}], "rates": {"about": "Rates are by transition-state theory, from each named method's energies on r²SCAN+rVV10's structures, with a value for each temperature. The spread is the range of the methods' logarithms. rev-vdW-DF2 and optB88-vdW are close kin, so their agreement shows little. Gases are ideal, with their translation, rigid rotation, symmetry number and spin. Calculated vibrations are r²SCAN+rVV10's harmonic ones, of the whole molecule and of the surface's light atoms that it engages. A small imaginary one counts as real, and any under 50 cm⁻¹ is raised to that. Estimated vibrations come from a rule of ours, which turns a gas's rigid motions into soft vibrations and is fitted to calculated ones, so their prefactors are only typical ones. On 919 calculated states, most of them outside that fit, it misses the free energy's thermal part by 12% on average (about 13-fold in a rate at 280 °C), and by far more with bulky ligands, so it's shifted to match a like calculated state where there is one. Every site is taken to cover 0.2 nm², to match the calculated one, to ignore its neighbours and to trap each molecule that strikes it while it's empty. Desorption follows from that by detailed balance. “At once” marks a constant over kT/h, about 10¹³ s⁻¹, where this theory fails and no spread is given. A reaction's rate is how fast an unreacted site is converted for good, if that were its only reaction. A product can fall back until its by-product leaves, or until a further step uses it up, which is assumed to take a second. Only the time that a site spends unreacted is counted, so a rate can exceed that step's. The rate includes the wait for a molecule, so it can't exceed the collisions, and methods that all reach that limit may still differ on the barrier. Tunnelling, other conformers and a weakly bound molecule's free gliding are left out, so the spread isn't the whole error. These are single steps on an ideal face, and not rates of growth.", "celsius": [150, 250, 350, 450], "gas_pressure_Pa": 10, "log10_collisions_with_a_site_per_second": [4.2, 4.1, 4.1, 4.0], "the_whole_molecule": {"vibrations": "calculated", "entropy_of_adsorption_J_per_mol_K_at_250_C_and_1_bar": -193, "desorption": {"log10_rate_constant_per_second": {"r²SCAN+rVV10": [12.3, "at once", "at once", "at once"], "rev-vdW-DF2": [12.9, "at once", "at once", "at once"], "optB88-vdW": [9.6, 11.2, 12.3, 13.0], "HSE06-D3(BJ)": [10.3, 11.8, 12.8, "at once"], "ωB97M-V": [10.9, 12.3, "at once", "at once"], "spread": [3.3, null, null, null]}}, "log10_share_of_sites_taken_if_it_did_not_react": {"r²SCAN+rVV10": [-8.2, -9.3, -10.1, -10.6], "rev-vdW-DF2": [-8.7, -9.8, -10.5, -10.9], "optB88-vdW": [-5.4, -7.1, -8.2, -9.0], "HSE06-D3(BJ)": [-6.1, -7.7, -8.7, -9.4], "ωB97M-V": [-6.7, -8.2, -9.1, -9.8], "spread": [3.3, 2.7, 2.3, 1.9]}}, "reactions": [{"equation": "Mo(PhEt)₂ → Mo(PhEt)* + PhEt", "note": "A constrained structure stands in for its transition state, so its rate is rough.", "vibrations": "calculated and estimated", "over_its_transition_state_from_the_bound_molecule": {"log10_prefactor_per_second_at_250_C": 13.9, "arrhenius_activation_energy_eV_at_250_C": {"r²SCAN+rVV10": 2.5, "rev-vdW-DF2": 2.58, "optB88-vdW": 2.46, "HSE06-D3(BJ)": 2.52, "ωB97M-V": 2.39}, "log10_rate_constant_per_second": {"r²SCAN+rVV10": [-16.0, -10.3, -6.4, -3.6], "rev-vdW-DF2": [-16.8, -11.0, -7.0, -4.1], "optB88-vdW": [-15.5, -9.9, -6.1, -3.3], "HSE06-D3(BJ)": [-16.1, -10.4, -6.5, -3.7], "ωB97M-V": [-14.7, -9.2, -5.5, -2.8], "spread": [2.1, 1.8, 1.5, 1.3]}}, "log10_chance_that_a_colliding_molecule_reacts_before_it_leaves": {"r²SCAN+rVV10": [-28.3, -23.7, -20.6, -18.2], "rev-vdW-DF2": [-29.7, -24.9, -21.5, -19.1], "optB88-vdW": [-25.1, -21.1, -18.3, -16.3], "HSE06-D3(BJ)": [-26.4, -22.2, -19.3, -17.1], "ωB97M-V": [-25.6, -21.5, -18.7, -16.6], "spread": [4.6, 3.8, 3.2, 2.8]}, "log10_rate_per_site_per_second_if_it_were_the_only_reaction": {"r²SCAN+rVV10": [-24.1, -19.6, -16.5, -14.2], "rev-vdW-DF2": [-25.6, -20.7, -17.4, -15.0], "optB88-vdW": [-20.9, -17.0, -14.3, -12.3], "HSE06-D3(BJ)": [-22.2, -18.1, -15.2, -13.1], "ωB97M-V": [-21.4, -17.4, -14.6, -12.6], "spread": [4.7, 3.7, 3.1, 2.7]}}, {"equation": "Si–H* + Mo(PhEt)₂ → Si–Mo(PhEt)(PhEt·H)*", "note": "By r²SCAN+rVV10 at 150 °C its product mostly falls back, so its rate rests on the assumed further step, and would be higher if that is quicker.", "vibrations": "calculated and estimated", "over_its_transition_state_from_the_bound_molecule": {"log10_prefactor_per_second_at_250_C": 13.9, "arrhenius_activation_energy_eV_at_250_C": {"r²SCAN+rVV10": 1.76, "rev-vdW-DF2": 1.69, "optB88-vdW": 1.68, "HSE06-D3(BJ)": 1.9}, "log10_rate_constant_per_second": {"r²SCAN+rVV10": [-7.1, -3.1, -0.4, 1.6], "rev-vdW-DF2": [-6.3, -2.4, 0.2, 2.1], "optB88-vdW": [-6.1, -2.3, 0.3, 2.2], "HSE06-D3(BJ)": [-8.7, -4.4, -1.5, 0.6], "spread": [2.6, 2.1, 1.8, 1.6]}}, "log10_reverse_rate_constant_per_second": {"r²SCAN+rVV10": [7.8, 8.8, 9.5, 10.0], "rev-vdW-DF2": [8.8, 9.6, 10.2, 10.6], "optB88-vdW": [8.8, 9.6, 10.2, 10.6], "HSE06-D3(BJ)": [6.3, 7.6, 8.5, 9.1], "spread": [2.5, 2.0, 1.7, 1.5]}, "log10_rate_of_first_reaching_its_product_per_site_per_second": {"r²SCAN+rVV10": [-15.3, -12.4, -10.5, -9.0], "rev-vdW-DF2": [-15.0, -12.2, -10.3, -8.9], "optB88-vdW": [-11.6, -9.4, -7.9, -6.8], "HSE06-D3(BJ)": [-14.9, -12.1, -10.2, -8.8], "spread": [3.7, 3.0, 2.6, 2.2]}, "log10_rate_per_site_per_second_if_it_were_the_only_reaction": {"r²SCAN+rVV10": [-23.0, -21.2, -19.9, -19.0], "rev-vdW-DF2": [-23.8, -21.8, -20.5, -19.5], "optB88-vdW": [-20.4, -19.1, -18.1, -17.4], "HSE06-D3(BJ)": [-21.2, -19.7, -18.7, -17.9], "spread": [3.4, 2.7, 2.4, 2.1]}}]}, "run_times": ["placing of the adsorbate's starts, by geometry alone: 9 s on 4 vCPUs (AMD EPYC).", "relaxations with a learned potential, and not DFT, 2 runs (141 atoms): 2 to 46 s each on one shared H100.", "anneals by molecular dynamics, and relaxations with a learned potential, and not DFT, 3 runs (123 to 141 atoms): 28 to 67 s each on one shared H100.", "search for poses with the learned potential PET-MAD-S 1.6.0 and D3 (141 atoms): 1,784 s on 16 vCPUs (AMD EPYC).", "r²SCAN+rVV10 relaxation, with the learned potential PET-MAD choosing the steps, 14 runs (104 to 141 atoms): 45 to 454 s each on 16 vCPUs (AMD EPYC, Intel Xeon).", "r²SCAN+rVV10 single point, with a search for lower electronic states, 14 runs (104 to 141 atoms): 51 to 393 s each on 16 vCPUs (AMD EPYC, Intel Xeon).", "r²SCAN+rVV10 relaxation of a molecule in the DFT code, with the learned potential PET-MAD choosing the steps, 2 runs (37 atoms): 103 to 442 s each on 16 vCPUs (AMD EPYC).", "r²SCAN+rVV10 single point of a molecule in the DFT code, with a search for lower electronic states (37 atoms): 60 s on 16 vCPUs (AMD EPYC).", "search for the step's paths with the learned potential PET-MAD and D3(BJ), 2 runs (141 atoms): 9,676 to 10,384 s each on 16 vCPUs (AMD EPYC).", "first guesses at the step's saddles with the learned potential PET-MAD and D3(BJ), 2 runs (141 atoms): 631 to 657 s each on 16 vCPUs (AMD EPYC).", "searches for saddles and their ends with a learned potential, and not DFT, 5 runs (141 atoms): 32 to 647 s each on one shared H100.", "turning groups about their bonds, with no energies: 3 s on 4 vCPUs (AMD EPYC).", "checks of the proposed structures with the learned potential PET-MAD and D3(BJ) (141 atoms): 430 s on 8 vCPUs (AMD EPYC).", "r²SCAN+rVV10 search for saddles and their ends in the DFT code, with the learned potential PET-MAD choosing the steps, 2 runs (141 atoms): 5,542 to 27,956 s each on 32 vCPUs (Intel Xeon).", "search for the lowest product with the learned potential PET-MAD and D3(BJ) (141 atoms): 432 s on 16 vCPUs (Intel Xeon).", "r²SCAN+rVV10 relaxation of a molecule in the DFT code, with the learned potential PET-MAD choosing the steps (18 atoms): 97 s on 8 vCPUs (Intel Xeon).", "r²SCAN+rVV10 single point of a molecule in the DFT code, with a search for lower electronic states (18 atoms): 145 s on 8 vCPUs (Intel Xeon).", "r²SCAN+rVV10 search near a path's top in the DFT code, with the learned potential PET-MAD choosing the steps (141 atoms): 309 s on 16 vCPUs (Intel Xeon).", "rev-vdW-DF2 single point, with a search for lower electronic states, 4 runs (104 to 141 atoms): 45 to 94 s each on 16 vCPUs (AMD EPYC, Intel Xeon).", "optB88-vdW single point, with a search for lower electronic states, 4 runs (104 to 141 atoms): 35 to 69 s each on 16 vCPUs (AMD EPYC).", "HSE06-D3(BJ) single point, with a search for lower electronic states, 4 runs (104 to 141 atoms): 316 to 817 s each on 16 vCPUs (AMD EPYC, Intel Xeon).", "a run of the DFT code that needed more memory (141 atoms): 1,071 s on 16 vCPUs (Intel Xeon).", "ωB97M-V single point, with a search for lower electronic states (141 atoms): 1,736 s on 32 vCPUs (Intel Xeon).", "rev-vdW-DF2 single point of a molecule in the DFT code, with a search for lower electronic states (37 atoms): 53 s on 16 vCPUs (AMD EPYC).", "optB88-vdW single point of a molecule in the DFT code, with a search for lower electronic states (37 atoms): 33 s on 16 vCPUs (AMD EPYC).", "HSE06-D3(BJ) single point of a molecule in the DFT code, with a search for lower electronic states (37 atoms): 13 s on one H200.", "ωB97M-V single point of a molecule in the DFT code, with a search for lower electronic states (37 atoms): 24 s on one H200.", "rev-vdW-DF2 single point of a molecule in the DFT code, with a search for lower electronic states (18 atoms): 101 s on 8 vCPUs (Intel Xeon).", "optB88-vdW single point of a molecule in the DFT code, with a search for lower electronic states (18 atoms): 98 s on 8 vCPUs (Intel Xeon).", "HSE06-D3(BJ) single point of a molecule in the DFT code, with a search for lower electronic states (18 atoms): 112 s on 8 vCPUs (Intel Xeon).", "ωB97M-V single point of a molecule in the DFT code, with a search for lower electronic states (18 atoms): 243 s on 8 vCPUs (Intel Xeon).", "ωB97M-V single point, with a search for lower electronic states, 3 runs (104 to 141 atoms): 555 to 1,306 s each on 16 vCPUs (AMD EPYC, Intel Xeon).", "r²SCAN+rVV10 search for saddles and their ends in the DFT code, with the learned potential PET-MAD choosing the steps, 2 runs (141 atoms): 1,695 to 4,635 s each on 16 vCPUs (AMD EPYC, Intel Xeon).", "rev-vdW-DF2 single points on 4 structures in the DFT code, with a search for lower electronic states (141 atoms): 593 s on 16 vCPUs (Intel Xeon).", "optB88-vdW single points on 4 structures in the DFT code, with a search for lower electronic states (141 atoms): 246 s on 16 vCPUs (AMD EPYC).", "HSE06-D3(BJ) single points on 4 structures in the DFT code, with a search for lower electronic states (141 atoms): 1,343 s on 16 vCPUs (AMD EPYC).", "r²SCAN+rVV10 force constants by finite differences in the DFT code, 10 runs (37 to 141 atoms): 241 to 2,213 s each on 16 vCPUs (AMD EPYC, Intel Xeon).", "single points of a molecule or a capped cluster in HSE06-D3(BJ), ωB97M-V, r²SCAN+rVV10, in a triple-zeta basis, in the DFT code, 2 runs (8 to 37 atoms): 4 to 104 s each on 8 vCPUs (AMD EPYC).", "single points of a molecule or a capped cluster in HSE06-D3(BJ), ωB97M-V, r²SCAN+rVV10, in a triple-zeta basis, in the DFT code, 3 runs (45 atoms): 103 to 150 s each on 16 vCPUs (AMD EPYC, Intel Xeon).", "r²SCAN+rVV10 force constants by finite differences in the DFT code (18 atoms): 486 s on 8 vCPUs (AMD EPYC)."]}